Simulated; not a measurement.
{"formula": "Cu2PO4", "space_group": "P-1", "property": "magnetic ground state among collinear orders", "method": {"name": "r²SCAN", "program": "dft", "known_error": "On oxides and halides that come out as metals without a U in our tests, it told rightly whether a magnet has a net moment or is an antiferromagnet in 25 of 44, and gave moments to 32 of 38 that have no magnetic order. Its competing phases and elements may have used one too. Put on one zero, their energies agreed within 0.13 meV per atom in nine of ten, but about one magnetic run in fifty ended in another state."}, "notes": ["The moments are spins alone, and a site's is that within a sphere whose radius is about 0.4 of its atom's shortest bond.", "A label such as Cu1 counts that element's sites, in the structure's order.", "r²SCAN binds monovalent Cu in oxides too weakly against divalent Cu and the metal, by about 0.1 eV for each Cu atom in our test against measurement. So it makes Cu₂O unstable against CuO and Cu, though the real one is stable.", "Without a U, r²SCAN can turn an insulating oxide or halide with moments into a metal.", "r²SCAN can give a metal moments that are too large, or that the real one lacks, and can choose the wrong order."], "caution": "Some of these results are doubtful; see the notes after them.", "structure": {"cell": {"a": 5.999, "b": 6.2, "c": 9.27, "alpha": 74.13, "beta": 84.31, "gamma": 79.59}, "sites": [["Cu", "2i", 0.026, 0.1162, 0.2286], ["Cu", "2i", 0.192, 0.3272, 0.4709], ["Cu", "2i", 0.4356, 0.1856, 0.8485], ["Cu", "2i", 0.4515, 0.6164, 0.8666], ["P", "2i", 0.1209, 0.6989, 0.1164], ["P", "2i", 0.2901, 0.805, 0.5019], ["O", "2i", 0.1245, 0.2561, 0.8305], ["O", "2i", 0.1337, 0.6453, 0.4783], ["O", "2i", 0.151, 0.7132, 0.9452], ["O", "2i", 0.1947, 0.0495, 0.4091], ["O", "2i", 0.2416, 0.4608, 0.1996], ["O", "2i", 0.245, 0.885, 0.1451], ["O", "2i", 0.2783, 0.8024, 0.6685], ["O", "2i", 0.4731, 0.2619, 0.5614]], "relaxed_in": "r²SCAN", "starting_structure": "a calculated one from the Materials Project"}, "values": {"magnetic_order": "ferrimagnetic", "kind_of_order_is_decided_in_this_method": false, "net_moment_μB_per_formula_unit": 0.06, "magnetisation_T": 0.009, "site_moments_μB": {"Cu1": 0.57, "Cu2": -0.66, "Cu4": 0.21, "O2": -0.09, "O3": 0.05, "O6": 0.03, "O7": 0.06, "O8": -0.04}, "spin_polarisation_at_fermi_level_percent": -60, "list_of_orders": [{"order": "the ground state's order (spins opposed in none of the Cu2–Cu2 pairs at 2.96 Å, all of the Cu1–Cu2 pairs at 3.20 Å, all at 3.66 Å and none of the Cu2–Cu2 pairs at 4.74 Å)", "energy_meV_per_magnetic_atom": -3.8}, {"order": "parallel spins", "energy_meV_per_magnetic_atom": 0}, {"order": "spins opposed in none of the Cu2–Cu2 pairs at 2.96 Å, none of the Cu1–Cu2 pairs at 3.20 Å, all at 3.66 Å and all of the Cu2–Cu2 pairs at 4.74 Å", "energy_meV_per_magnetic_atom": 1.9}, {"order": "spins opposed in all of the Cu2–Cu2 pairs at 2.96 Å, all of the Cu1–Cu2 pairs at 3.20 Å, all at 3.66 Å and all of the Cu2–Cu2 pairs at 4.74 Å", "energy_meV_per_magnetic_atom": 6.5}]}, "ground_state": {"method": "r²SCAN", "program": "dft", "energy_above_hull_meV_per_atom": 24}, "notes_on_the_results": {"notes": ["Another order lies about as low in the rougher runs, and the net moment is small, so the kind of order isn't decided.", "By their coarse meshes of k-points, the list's energies can be several meV off.", "The polarisation is averaged over about 0.1 eV, and is negative since it favours the minority spin.", "Spins are parallel out to 2.96 Å, and opposed in all of the Cu1–Cu2 pairs at 3.20 Å and in all at 3.66 Å. That leaves out the Cu atoms with smaller moments.", "This is the lowest state found from 14 collinear starts. The list's distances and energies, per magnetic atom, are from rougher runs with fewer k-points, on the structure relaxed from parallel spins. With the full k-points, and relaxed only where that promised a gain, this state lies 4.4 meV per magnetic atom below parallel spins. Relaxing this order promised next to no gain, so its structure is the one to which the parallel start relaxed. The list leaves out further states, from +6.7 up. The atoms that count as magnetic here are half of the Cu.", "The ground state's Fermi level lies about 0.8 eV below a gap of about 0.9 eV, with 4 holes between them for every 28 atoms. It isn't a half-metal: the majority spin has a gap of 0.17 eV, but the Fermi level lies 0.16 eV above it."]}}